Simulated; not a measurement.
{"material": "AuIn₂ with Ag on 2 of 7 Au sites and Al on 3 of 14 In sites", "family": "alloyed compounds of solder joints and wire bonds", "design": {"compound": "AuIn2", "pad_additive": "Ag", "pad_percent": 30, "solder_additive": "Al", "solder_percent": 20}, "formula": "Au5Ag2In11Al3", "started_from": "a measured structure of the plain compound (Wyckoff, Crystal Structures, volume 1, 1963; Crystallography Open Database 9009001)", "space_group_of_that_start": "Fm-3m", "method": "r²SCAN, at 0 K, with the cell and atoms relaxed and without spin–orbit coupling", "check_against_measurements": {"summary": "For plain compounds the change of volume passed its check against diffraction, where differences between two missed by 1.6 percentage points (root mean square, 106 crystals), or 2.1 for those of Fe and Co (19). So did an additive's effect on it in alloys without Fe or Co, missing by 0.8 in 10 series. The heat was compared with calorimetry on 52 crystals, and on 11 additions, whose effects it missed by 3.7 kJ for each mole of atoms, against a bar of 2.5, and the energy above rivals is unchecked.", "properties": {"change of volume": {"bar": "missed, with an error in an additive's effect of 1.01 percentage points in alloys with Fe or Co, the only ones that missed, against a bar of 1 and 1.7 for predicting no change", "least_change_taken_as_resolved": "2.2 percentage points"}, "heat of reaction": {"bar": "missed, with an error in a change of 11 kJ for each mole of atoms, against a bar of 8 and 27 for predicting no change", "least_change_taken_as_resolved": "11.1 kJ/mol of atoms"}}}, "warnings": "The compound is in the lowest of the ordered structures that were tried, which isn't always the one that is known, and it may form only when hot or under pressure. Most measured compounds of Cu, Ni, Fe and Co give out more heat than is calculated, so a positive heat needn't mean that one doesn't form. The rivals are the elements and a list of binary compounds, calculated in the same way, with no solid solutions or ternary compounds. Phonons aren't tested.", "volume_change_on_forming_from_the_solid_elements_percent": 2.69, "heat_of_formation_kJ_per_mole_of_atoms": -22.54, "energy_above_its_rivals_kJ_per_mole_of_atoms": 3.71, "rivals_lowest_mixture_by_shares_of_the_atoms": {"AgIn2": 0.286, "AuAl2": 0.214, "AuIn2": 0.5}, "largest_move_of_an_atom_on_relaxing_angstrom": 0.24, "largest_strain_of_the_cells_shape_percent": 0.4, "passes_the_test_of_stability": true, "test_of_stability": "On relaxing, no atom moves by over 0.6 Å and the cell's shape strains by at most 12%. The crystal also lies at most 5 kJ for each mole of atoms above its rivals, or, if the compound without additives already lies above its own rivals, at most 5 kJ more than that.", "volume_cubic_angstrom_per_atom": 22.445, "density_g_per_cm3": 8.964, "structure_before_relaxing": {"cell_angstrom": [[7.929, 0.0, 0.0], [-1.3215, 7.8181, 0.0], [-1.3215, -1.5636, 7.6602]], "symbols": ["Ag", "In", "In", "Ag", "In", "In", "Au", "Al", "In", "Au", "In", "Al", "Au", "In", "In", "Au", "In", "Al", "Au", "In", "In"], "fractional_positions": [[0.0, 0.0, 0.0], [0.10714, 0.96429, 0.67857], [0.32143, 0.89286, 0.03571], [0.42857, 0.85714, 0.71429], [0.53571, 0.82143, 0.39286], [0.75, 0.75, 0.75], [0.14286, 0.28571, 0.57143], [0.25, 0.25, 0.25], [0.46429, 0.17857, 0.60714], [0.28571, 0.57143, 0.14286], [0.39286, 0.53571, 0.82143], [0.60714, 0.46429, 0.17857], [0.71429, 0.42857, 0.85714], [0.82143, 0.39286, 0.53571], [0.03571, 0.32143, 0.89286], [0.85714, 0.71429, 0.42857], [0.96429, 0.67857, 0.10714], [0.17857, 0.60714, 0.46429], [0.57143, 0.14286, 0.28571], [0.67857, 0.10714, 0.96429], [0.89286, 0.03571, 0.32143]]}, "structure_after_relaxing": {"cell_angstrom": [[7.8903, 0.002, 0.0008], [-1.3131, 7.8195, -0.0187], [-1.3147, -1.5825, 7.6428]], "symbols": ["Ag", "In", "In", "Ag", "In", "In", "Au", "Al", "In", "Au", "In", "Al", "Au", "In", "In", "Au", "In", "Al", "Au", "In", "In"], "fractional_positions": [[0.01146, 0.00917, 0.00797], [0.10238, 0.9655, 0.66972], [0.32315, 0.88766, 0.03808], [0.41611, 0.84487, 0.70172], [0.54148, 0.82509, 0.39094], [0.75236, 0.7515, 0.75216], [0.1466, 0.30081, 0.55076], [0.2548, 0.25756, 0.25509], [0.46111, 0.17767, 0.60874], [0.2973, 0.55426, 0.16318], [0.38926, 0.53696, 0.82729], [0.60734, 0.46412, 0.18228], [0.71, 0.43029, 0.87675], [0.81742, 0.39343, 0.54269], [0.04025, 0.32043, 0.89012], [0.85984, 0.69904, 0.41791], [0.97608, 0.67847, 0.10757], [0.17345, 0.60048, 0.45454], [0.5571, 0.16322, 0.2805], [0.67495, 0.10171, 0.96268], [0.88755, 0.03773, 0.3193]]}, "additives_sites": "One ordered arrangement, the lowest that the learned potential PET-MAD found on relaxing candidates. It also gave the starting volume.", "run_times": ["search of arrangements with the learned potential PET-MAD (21 atoms): 45 s on 16 vCPUs (Intel Xeon).", "r²SCAN relaxation of the cell, 2 runs (21 atoms): 214 to 607 s each on 16 vCPUs (AMD EPYC).", "r²SCAN bands in the DFT code (21 atoms): 193 s on 16 vCPUs (AMD EPYC)."]}